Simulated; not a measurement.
{"formula": "TlCuPaS3", "space_group": "Cmcm", "property": "magnetic ordering temperature, exchange couplings and magnons", "method": {"name": "r²SCAN linear response, with a classical Monte Carlo", "program": "The DFT code and UppASD 6.0.2", "known_error": "Our tests had too few crystals with such spins to give its error."}, "notes": ["The spins are turned slightly, with all the electrons free to relax, and the energy is mapped on E = −Σ J e·e over pairs of unit vectors, so a positive J favours parallel spins.", "The response is on a k-mesh of 48 points, with 252 empty bands and a smearing of 0.05 eV.", "The Curie–Weiss temperature is much rougher than an ordering temperature, and can have the wrong sign where couplings compete.", "With the same couplings, quantum spins S would have mean-field and Curie–Weiss temperatures (S + 1)/S times as large as these classical ones.", "The remaining notes are on the crystal's structure and ground state.", "Few compounds of Pa have been made, so a missing competing phase is likelier than usual.", "A partly filled 5f shell has several states in r²SCAN, and a calculation can end in one that is up to 0.1 eV per atom above the lowest, with another gap and another ranking of the magnetic orders.", "r²SCAN puts the filled 5f levels of protactinium too high and the empty ones too low, so the real gap may be much wider than r²SCAN's.", "The ground state's two gaps alone don't show whether spin–orbit coupling has inverted the bands.", "With spin–orbit coupling a gap in r²SCAN is usually too narrow, unless the bands are inverted, so it needn't be nearer the real one than the gap without.", "r²SCAN can choose the wrong magnetic order, or give one to a crystal that really has none."], "caution": "Some of these results are doubtful; see the notes after them.", "structure": {"cell": {"a": 4.023, "b": 14.009, "c": 10.452}, "sites": [["Tl", "4c", 0, 0.2552, 0.25], ["Cu", "4c", 0, 0.5351, 0.25], ["Pa", "4a", 0, 0, 0], ["S", "4c", 0, 0.9406, 0.25], ["S", "8f", 0, 0.3755, 0.5645]], "relaxed_in": "r²SCAN", "starting_structure": "a calculated one from the Open Quantum Materials Database"}, "values": {"neel_temperature_K": null}, "ground_state": {"method": "r²SCAN", "program": "dft", "energy_above_hull_meV_per_atom": 0, "magnetic_order": "antiferromagnetic"}, "notes_on_the_results": {"notes": ["Because of the f moments of Pa, none of the figures below is given as a value.", "In this calculation it is an insulator. Its spins are Pa 1.01 μB, with what they induce around them. Spin–orbit coupling is left out, and the functional describes the f moments of Pa badly, so what follows may be far from the truth.", "The chief couplings in meV, each with the first atom's number of such neighbours and how their spins lie: Pa–Pa −0.63 (2 at 4.02 Å, opposed), −0.81 (2 at 5.23 Å, opposed), +0.24 (4 at 6.60 Å, parallel), +0.04 (4 at 7.29 Å, half opposed), −0.12 (2 at 8.05 Å, parallel), −0.06 (4 at 9.59 Å, opposed).", "All of one atom's couplings add up to: Pa +3.75 meV. In such a sum each counts as positive where it favours this order. The model fades them out between 7 and 14 Å, and each sum is of the faded ones, though the chief couplings are given whole. In the model, parallel spins lie 2.9 meV per spin above this order, with the structure held.", "This order isn't quite stable in the model, but cooling it in UppASD finds nothing that is lower by a thousandth of its energy.", "In a classical Monte Carlo (UppASD) it orders at 4.5 K, against 14 K in mean field. In two directions or three the order has next to no stiffness against a slow twist, since its couplings are weak there, or cancel. The Monte Carlo's figure then rests on what little holds the order together, and on the shape of the sample that was simulated, so it isn't given as a value. Whether and where the real crystal orders would also depend on quantum fluctuations and on the anisotropy, which is left out. The Curie–Weiss temperature is −8.1 K for these classical spins.", "Magnons, by UppASD's linear spin-wave theory without anisotropy: their band is 9.9 meV wide, and long waves travel at 4.4 km/s in the fastest direction. The long waves' speed in the slowest direction couldn't be settled.", "In our tests this response put near neighbours' couplings up to about 4 meV too far in favour of the order that it started from. With couplings as weak as these, that can decide whether the order is stable, and raise its temperature and its magnons' energies and speeds.", "The remaining notes are on the crystal's structure and ground state.", "The ground state's moments on protactinium are the spins alone, without the orbital moments that spin–orbit coupling brings. The real moments on protactinium, and their order, may be quite different, or they may vanish."]}, "run_times": {"this_property": ["r²SCAN single point (24 atoms, 36 k-points, spin-polarised, light settings): 38 s on 16 vCPUs (Intel Xeon).", "r²SCAN single point with exchange couplings (24 atoms, 48 k-points, spin-polarised): 15 min on 32 vCPUs (Intel Xeon).", "UppASD, classical Heisenberg Monte Carlo temperature scan with the model's ground state and spin waves (4 spins and 164 couplings per cell, supercells of some thousands of spins): 44 s on 16 vCPUs (AMD EPYC).", "Together these used 8.4 vCPU-hours."]}}